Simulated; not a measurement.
{"formula": "YScSe2", "space_group": "R-3m", "property": "band gap", "method": {"name": "HSE06, without phonons or spin–orbit coupling", "program": "dft", "known_error": "In our tests HSE06 closed several narrow gaps, of up to 0.3 eV, and an optical one of 0.75 eV. A zero can also be false where the real crystal has a lower symmetry."}, "notes": ["The calculation keeps the crystal's symmetry, so it could miss a gap that needs orbitals or charges to order, or atoms to pair."], "caution": "The crystal's structure or ground state is in some doubt; see the notes after the results.", "structure": {"cell": {"a": 3.968, "c": 19.459}, "sites": [["Y", "3a", 0, 0, 0], ["Sc", "3b", 0, 0, 0.5], ["Se", "6c", 0, 0, 0.2448]], "relaxed_in": "r²SCAN", "starting_structure": "a calculated one from the Alexandria database"}, "values": {"band_gap_eV": 0.0}, "ground_state": {"method": "r²SCAN", "program": "dft", "energy_above_hull_meV_per_atom": 26, "band_gap_eV": 0.0, "magnetic_order": "none"}, "notes_on_the_results": {"notes": ["The remaining notes are on the crystal's structure and ground state.", "Another structure of this formula, one from Alexandria in space group R3m, lies 13 meV per atom below the crystal."]}, "run_times": {"this_property": ["HSE06 single point with band energies (4 atoms, 196 k-points, bands at 9 k-points): 18 s on 16 vCPUs (Intel Xeon)."]}}